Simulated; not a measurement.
{"material": "amorphous Si₇₈C₁₃N₉ at 2.483 g/cm³", "family": "covalent amorphous films", "design": {"base": "Si", "second": "C", "second_percent": 13, "third": "N", "third_percent": 9, "fourth": null, "fourth_percent": 0, "packing": 101}, "nominal_atomic_percent": {"C": 13.0, "N": 9.0, "Si": 78.0}, "method": "One cell of this glass, which learned potentials quenched from the melt and DFT then relaxed. One cell's values scatter about the glass's. Springs hindered gas molecules from forming while it was hot, and where there is Si they also hinder any O from bonding to C or H. The density is an input. So fast a quench leaves far more dangling bonds than a real film has, and the composition may really crystallise or unmix. VASP then calculated the cells in r²SCAN+rVV10 at one k-point, without spin. A cell counts as relaxed if no force is over 0.15 eV/Å. A learned potential proposes how the ions follow a strain or a field, and directions in which it slides are pinned. That can leave one cell's modulus a fifth too high. The moduli are Voigt's averages, an upper bound. Neighbours are counted within 0.4 Å of the sum of their covalent radii but not across four-membered rings, and their means are over the atoms other than hydrogen. The mean bond length averages each kind of bond's median, and leaves out bonds to hydrogen. The formation energy is from the elements' crystals and molecules, whose runs had their own cutoff and k-meshes, with no correction. The electrons' responses are plain r²SCAN's. ε∞ and the Born charges are from our DFT code, by perturbation theory on a 6×6×6 mesh, and the ions' part of κ from its r²SCAN+rVV10 forces at one k-point, all with the cells as VASP had relaxed them. VASP's spectrum, of independent electrons on a 2×2×2 mesh, serves only to test each cell's gap and ε∞. No index is given.", "check_against_measurements": {"summary": "Against measurements on deposited films, at their measured densities, this method's mean error, and its root-mean-square error in a change, were: Young's modulus 15% high and 31% (9 cases, and 4 with no value); index 31% high and 76% (10 cases, and 7 with no value); dielectric constant κ 4% low and 23% (13 cases, and 1 with no value). Over amorphous materials of all sorts, they were 1% high and 2% for 50 bond lengths, and 1% high and 13% for 53 coordination numbers. The index did no better than predicting no change. No formation energy or thermal conductivity was compared. Those cases had ε∞, the Born charges and the forces from VASP, so κ with our DFT code's hasn't been compared with measurements.", "properties": {"Young's modulus": {"bar": "missed, with an error in a change of 31%, against a bar of 22% and 143% for predicting no change", "least_change_taken_as_resolved": "37%"}, "dielectric constant κ": {"bar": "missed, with an error in a change of 23%, against a bar of 15% and 40% for predicting no change", "least_change_taken_as_resolved": "27%"}, "mean bond length": {"bar": "missed, with an error in a change of 2.7% among films, against a bar of 2% and 22% for predicting no change", "least_change_taken_as_resolved": "4%"}, "mean coordination number": {"bar": "missed, with an error in a change of 13% (15% among films), against a bar of 10% and 69% for predicting no change", "least_change_taken_as_resolved": "17%"}}, "failed": {"refractive index": "an error in a change of 76%, against a bar of 3.5% and 18% for predicting no change"}}, "atoms_in_the_cell": {"C": 13, "N": 10, "Si": 80}, "density_g_per_cm3": 2.483, "youngs_modulus_gpa": 150.251, "mean_coordination": 3.845, "mean_bond_length_angstrom": 2.161, "formation_energy_ev_per_atom": 0.077, "pressure_gpa": -2.652, "static_dielectric_constant": 21.69, "bulk_modulus_gpa": 86.983, "shear_modulus_gpa": 61.979, "electronic_dielectric_constant": 17.959, "hse06_gap_between_levels_at_gamma_ev": 0.695, "failures": [], "structure_from_the_learned_potential": {"cubic_cell_side_angstrom": 11.936, "positions_angstrom": {"C": [[10.583, 10.636, 9.916], [0.32, 10.766, 3.021], [9.806, 11.491, 4.656], [11.01, 7.395, 10.146], [8.224, 8.698, 10.382], [11.577, 0.087, 0.513], [2.354, 10.498, 0.506], [1.278, 0.636, 9.975], [8.509, 5.67, 10.176], [10.391, 5.448, 7.685], [3.048, 9.308, 7.406], [11.864, 8.899, 0.507], [0.592, 7.741, 7.647]], "N": [[7.847, 10.828, 8.429], [9.375, 7.279, 0.696], [9.378, 10.119, 0.613], [10.091, 8.857, 2.974], [7.589, 9.571, 4.057], [3.815, 10.612, 9.94], [9.737, 8.578, 7.941], [0.738, 11.067, 7.501], [1.244, 9.624, 9.837], [11.238, 9.008, 5.432]], "Si": [[1.334, 9.485, 8.086], [9.647, 8.735, 6.23], [8.903, 3.071, 1.196], [2.933, 5.089, 1.836], [11.669, 9.135, 10.569], [9.025, 3.983, 10.938], [7.614, 3.887, 3.011], [4.624, 7.968, 4.725], [6.618, 5.903, 10.147], [4.257, 4.124, 4.99], [2.226, 10.918, 10.566], [0.634, 1.462, 11.553], [10.934, 3.782, 2.373], [10.367, 1.227, 5.519], [11.163, 3.782, 8.349], [7.439, 2.354, 10.128], [8.368, 10.5, 5.359], [7.823, 9.523, 0.092], [5.722, 4.974, 0.12], [4.167, 3.003, 1.652], [7.795, 0.699, 8.372], [11.4, 3.726, 10.713], [5.734, 7.672, 6.822], [4.923, 9.734, 10.988], [3.135, 8.736, 0.493], [9.154, 0.753, 3.302], [6.468, 8.285, 9.809], [1.911, 3.975, 5.636], [1.036, 7.374, 0.797], [5.867, 3.852, 6.672], [0.621, 10.471, 1.164], [3.021, 7.407, 10.395], [5.728, 4.005, 9.009], [7.181, 5.841, 6.63], [0.648, 7.913, 5.766], [3.668, 0.806, 7.414], [4.162, 10.617, 8.223], [1.677, 0.072, 6.211], [3.154, 11.523, 1.95], [0.395, 6.146, 10.742], [9.29, 7.208, 10.879], [5.563, 2.785, 3.49], [4.479, 5.99, 3.455], [3.74, 7.659, 8.108], [6.311, 11.56, 5.546], [10.915, 9.992, 4.016], [5.488, 2.646, 11.658], [8.501, 8.262, 3.414], [8.229, 1.004, 11.92], [6.463, 5.74, 2.166], [10.121, 1.543, 7.846], [5.863, 9.807, 3.96], [11.323, 0.435, 2.337], [6.397, 11.301, 0.075], [10.408, 5.22, 5.751], [3.497, 5.395, 11.492], [3.811, 3.383, 10.247], [2.698, 9.025, 5.482], [9.095, 9.759, 9.113], [7.721, 7.546, 1.416], [8.672, 5.354, 8.352], [10.038, 11.423, 11.593], [6.7, 0.748, 3.516], [10.868, 7.268, 8.314], [5.46, 11.243, 2.165], [0.687, 1.964, 5.237], [2.397, 1.958, 9.043], [6.389, 9.8, 7.947], [10.209, 8.736, 1.257], [9.594, 3.373, 4.359], [8.783, 6.771, 5.192], [1.711, 6.388, 8.473], [5.958, 1.43, 6.957], [0.568, 5.758, 4.783], [1.519, 3.965, 7.918], [0.645, 2.223, 2.934], [1.968, 10.885, 4.032], [0.64, 5.604, 2.409], [11.745, 11.854, 8.834], [2.283, 1.707, 1.408]]}}, "structure_relaxed_by_dft": {"cubic_cell_side_angstrom": 11.936, "positions_angstrom": {"C": [[10.597, 10.628, 9.918], [0.325, 10.763, 3.014], [9.74, 11.561, 4.539], [11.031, 7.37, 10.147], [8.245, 8.672, 10.405], [11.628, 0.073, 0.502], [2.373, 10.494, 0.516], [1.304, 0.645, 9.973], [8.495, 5.615, 10.209], [10.332, 5.423, 7.702], [3.033, 9.327, 7.385], [11.908, 8.861, 0.514], [0.564, 7.74, 7.636]], "N": [[7.831, 10.805, 8.447], [9.408, 7.206, 0.716], [9.447, 10.021, 0.596], [10.092, 8.837, 2.991], [7.566, 9.553, 4.055], [3.827, 10.597, 9.95], [9.717, 8.572, 7.95], [0.763, 11.09, 7.5], [1.25, 9.623, 9.833], [11.209, 9.065, 5.444]], "Si": [[1.326, 9.494, 8.08], [9.628, 8.785, 6.244], [8.975, 3.089, 1.347], [2.943, 5.087, 1.804], [11.672, 9.124, 10.567], [9.016, 3.953, 11.044], [7.609, 3.915, 3.071], [4.576, 8.003, 4.665], [6.614, 5.951, 10.158], [4.216, 4.138, 4.912], [2.236, 10.92, 10.577], [0.665, 1.461, 11.561], [10.94, 3.816, 2.503], [10.259, 1.271, 5.466], [11.125, 3.768, 8.352], [7.616, 2.107, 10.449], [8.351, 10.549, 5.311], [7.857, 9.482, 0.123], [5.712, 5.006, 0.096], [4.214, 3.014, 1.551], [7.809, 0.694, 8.48], [11.415, 3.733, 10.722], [5.697, 7.719, 6.729], [4.95, 9.704, 11.007], [3.127, 8.726, 0.442], [9.061, 0.644, 2.91], [6.484, 8.287, 9.844], [1.883, 3.985, 5.631], [1.077, 7.352, 0.802], [5.822, 3.899, 6.589], [0.635, 10.456, 1.169], [3.027, 7.426, 10.363], [5.606, 4.264, 8.854], [7.127, 5.898, 6.651], [0.614, 7.945, 5.754], [3.692, 0.823, 7.419], [4.165, 10.613, 8.224], [1.689, 0.101, 6.201], [3.149, 11.55, 1.952], [0.421, 6.13, 10.751], [9.31, 7.164, 10.888], [5.546, 2.797, 3.438], [4.462, 6.021, 3.404], [3.719, 7.67, 8.086], [6.316, 11.653, 5.515], [10.893, 10.031, 4.002], [5.553, 2.703, 11.505], [8.503, 8.242, 3.434], [8.342, 0.848, 0.327], [6.459, 5.746, 2.156], [10.125, 1.522, 7.844], [5.851, 9.843, 3.962], [11.335, 0.435, 2.319], [6.417, 11.242, 0.088], [10.384, 5.23, 5.763], [3.491, 5.398, 11.457], [3.839, 3.441, 10.151], [2.663, 9.058, 5.449], [9.101, 9.744, 9.141], [7.751, 7.52, 1.417], [8.584, 5.222, 8.372], [10.077, 11.371, 11.626], [6.69, 0.779, 3.454], [10.838, 7.245, 8.311], [5.447, 11.234, 2.143], [0.641, 1.974, 5.256], [2.413, 1.963, 9.035], [6.383, 9.766, 7.989], [10.254, 8.664, 1.277], [9.56, 3.393, 4.475], [8.78, 6.808, 5.244], [1.711, 6.372, 8.412], [5.985, 1.485, 6.999], [0.547, 5.783, 4.812], [1.473, 3.935, 7.905], [0.648, 2.222, 2.952], [1.966, 10.904, 4.035], [0.662, 5.601, 2.434], [11.756, 11.859, 8.846], [2.298, 1.733, 1.402]]}}, "run_times": ["melt and quenches on learned NEPs in LAMMPS, and an anneal on PET-MAD-S 1.6, 6 runs (97 to 103 atoms): 2,913 to 3,531 s each on 4 vCPUs (AMD EPYC, Intel Xeon).", "r²SCAN response to a field in our DFT code (103 atoms): 114 s on one H100.", "r²SCAN+rVV10 force constants in our DFT code, along moves proposed by the learned potential PET-MAD-S 1.6 (103 atoms): 222 s on 8 vCPUs (AMD EPYC)."]}